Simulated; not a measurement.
{"property": "binding energies and charge levels of a defect pair", "host": "SiGe, ordered as zinc blende (the real alloy is random)", "formula": "SiGe", "space_group": "F-43m", "defect": "a vacancy of Si next to an interstitial F", "symbol": "v_Si–F_i", "method": "The defects' values and the gaps are calculated by DFT, and not measured. The main ones are the hybrid HSE06's, with r²SCAN's beside them where those were obtained. The program is the DFT code (and for some runs version 0.2.0), a plane-wave PAW code, at 420 eV, with one mean-value k-point in each supercell. In every functional the cell is held at r²SCAN's lattice, and the host's sites and the distances between them are r²SCAN's. At each charge r²SCAN relaxed many starts in the small cell (sites, bonds made or broken, spins and random moves), and the best of those in the main cell. HSE06 then relaxed the best few at the charges that might be stable, with further starts where a carrier might settle on one atom. In the main cell the lowest states' energies add r²SCAN's change from that k-point to a 2×2×2 mesh. Charged cells have Kumagai and Oba's correction (Phys. Rev. B 89, 195205), by our own code, with the static permittivity. Band edges are the perfect crystal's in the same functional, a hybrid's from a coarse mesh plus r²SCAN's change to a fine one, and they aren't shifted to the measured gap. As a check of the size, r²SCAN's lowest structures were relaxed again in the large cell. There is no spin–orbit coupling, dispersion term or vibrational energy. Each run's spin is collinear and fixed. Open shells with no net spin were tried only on dangling bonds in a covalent crystal, or where some moments had turned over by themselves. Holes on separate anions were mostly tried only with parallel spins, so their net spin is undecided.", "known_error": "Against 60 measured levels of pairs, most of them in Si and none a deep one in an oxide, this method's HSE06 missed by 0.09 eV on average and by at most 0.42, so close levels or spins may be in the wrong order, and 14 of the 60 came out metastable or at or beyond a band's edge. Against 18 measured binding energies HSE06 missed by 0.21 eV on average and by at most 0.74, nearly always binding too strongly. Other functionals' values weren't checked against measurements. Levels in wide-gap oxides and nitrides are probably less sure, since they move with the share of exact exchange. The large cell moved about 95% of r²SCAN's levels and bindings by 0.09 eV or less, though it tends to move a layered host's further. Searching 61 defects again, with three times the random moves, found a lower state in HSE06 for 5 of them, by 0.2 to 0.5 eV, and at 7 of 183 stable charges.", "definitions": "The two parts are nearest neighbours of their kinds of site, and an interstitial lies beside its partner or on an atom beside it. A binding energy is the separate parts' energy less the pair's, so it's positive where they attract. At a fixed charge the parts share it in the cheapest way that their counted states allow, which may leave a hole (h⁺) or an electron (e⁻) to the crystal. At a given Fermi level each has its own stable charge, and electrons come and go at that level. A neutral defect is the lowest of its neutral state and its charged ones with their carriers given to the crystal, at the band's edge or self-trapped. Each charge has the lowest sites, shape and spin that were found for it, so a level may join states on unlike sites. Levels are thermodynamic. Stable charges, structures and unlabelled values are HSE06's. A level at or just beyond an edge is of a localised state, and may lie inside the real gap, above all where HSE06's is too narrow. Another functional's values are for the same charges, from its own valence band, and may lie outside its own gap. They're left out where no such state was obtained in it, or its lowest isn't counted. A state isn't counted if a carrier has over 30% of its weight spread on the far half of the atoms, so shallow, hydrogen-like levels are missing, and such a donor or acceptor shows as charged across the gap. Nor is one in which the host breaks down at an extreme charge, by joining its anions with more holes than the parts bring or by further atoms leaving their sites, though most that have a milder charge's shape do count, as do most pairs with v_O at +2. Such states weren't searched in full. A state's energy is its cell's less the perfect cell's, with its electrons exchanged at the valence band's top and no reservoir for its atoms. Its nearest atoms are in Å from its middle. An atom's moment is the spin in its share of the cell, which can be a neighbour's dangling bond's. A small v is a vacancy.", "notes_with_values_in_HSE06_unless_they_name_another_method": ["Some of these results are doubtful; see the notes after them."], "band_gap_eV": {"HSE06": 1.1, "r2SCAN": 0.77}, "binding_energies": {"at_fixed_charge": [{"reaction": "v_Si(0) + F_i(+1) → v_Si–F_i(+1)", "binding_eV": {"HSE06": 1.65, "r2SCAN": 1.62, "r2SCAN_in_the_large_cell": 1.63}}, {"reaction": "v_Si(-1) + F_i(+1) → v_Si–F_i(0)", "binding_eV": {"HSE06": 1.7}}, {"reaction": "v_Si(0) + F_i(-1) → v_Si–F_i(-1)", "binding_eV": {"HSE06": 1.46, "r2SCAN": 1.35, "r2SCAN_in_the_large_cell": 1.32}}, {"reaction": "v_Si(-1) + F_i(-1) → v_Si–F_i(-2)", "binding_eV": {"HSE06": 0.8, "r2SCAN": 0.75, "r2SCAN_in_the_large_cell": 0.76}}], "by_fermi_level_in_HSE06": [{"fermi_level": "the valence band's top", "reaction": "v_Si(+1) + F_i(+1) + e⁻ → v_Si–F_i(+1)", "binding_eV": {"HSE06": 1.51}}, {"fermi_level": "mid-gap", "reaction": "v_Si(-1) + F_i(-1) → v_Si–F_i(0) + 2 e⁻", "binding_eV": {"HSE06": 1.35}}, {"fermi_level": "the conduction band's bottom", "reaction": "v_Si(-3) + F_i(-1) → v_Si–F_i(-2) + 2 e⁻", "binding_eV": {"HSE06": 0.51}}], "between_neutral_defects_in_HSE06": {"binding_eV": {"HSE06": 2.08}, "with_their_carriers_in_the_crystal": ["F_i(-1)"]}}, "stable_charges_in_HSE06": [1, 0, -1, -2], "charge_transition_levels": [{"transition": "(+1/0)", "above_valence_band_eV": {"HSE06": 0.31}, "below_conduction_band_in_HSE06_eV": 0.78}, {"transition": "(0/-1)", "above_valence_band_eV": {"HSE06": 0.62}, "below_conduction_band_in_HSE06_eV": 0.48}, {"transition": "(-1/-2)", "above_valence_band_eV": {"HSE06": 1.03, "r2SCAN": 0.82, "r2SCAN_in_the_large_cell": 0.8}, "below_conduction_band_in_HSE06_eV": 0.07}], "parts_alone": {"v_Si": {"stable_charges_in_HSE06": [1, 0, -1, -2, -3], "charge_transition_levels": [{"transition": "(+1/0)", "above_valence_band_eV": {"HSE06": 0.14, "r2SCAN": 0.04, "r2SCAN_in_the_large_cell": 0.07}, "below_conduction_band_in_HSE06_eV": 0.96}, {"transition": "(0/-1)", "above_valence_band_eV": {"HSE06": 0.37, "r2SCAN": 0.22, "r2SCAN_in_the_large_cell": 0.24}, "below_conduction_band_in_HSE06_eV": 0.73}, {"transition": "(-1/-2)", "above_valence_band_eV": {"HSE06": 0.86, "r2SCAN": 0.65, "r2SCAN_in_the_large_cell": 0.63}, "below_conduction_band_in_HSE06_eV": 0.24}, {"transition": "(-2/-3)", "above_valence_band_eV": {"HSE06": 1.04, "r2SCAN": 0.86, "r2SCAN_in_the_large_cell": 0.86}, "below_conduction_band_in_HSE06_eV": 0.06}], "levels_at_or_just_beyond_an_edge_in_HSE06": [{"transition": "(+2/+1)", "above_valence_band_eV": {"HSE06": -0.06, "r2SCAN": -0.26, "r2SCAN_in_the_large_cell": -0.21}, "below_conduction_band_in_HSE06_eV": 1.16}]}, "F_i": {"stable_charges_in_HSE06": [1, -1], "charge_transition_levels": [{"transition": "(+1/-1)", "above_valence_band_eV": {"HSE06": 0.37, "r2SCAN": 0.14, "r2SCAN_in_the_large_cell": 0.15}, "below_conduction_band_in_HSE06_eV": 0.72}], "levels_of_metastable_charges_between": [{"transition": "(+1/0)", "above_valence_band_eV": {"HSE06": 0.83}, "below_conduction_band_in_HSE06_eV": 0.26}]}}, "states": [{"method": "HSE06, with r²SCAN's change to the finer mesh in its energy", "charge": 2, "stable_for_fermi_levels_eV": null, "net_spin_μB": 1, "structure": "One F lies 0.73 Å from a 4-fold site of Si, with 1 Ge at 1.83 Å. Its largest moments, in μB, are 0.22 on Ge, 0.22 on Ge and 0.22 on Ge.", "energy_eV": {"HSE06": -168.8}, "of_which_Kumagai_Oba_correction_eV": 0.259}, {"method": "HSE06, with r²SCAN's change to the finer mesh in its energy", "charge": 1, "stable_for_fermi_levels_eV": [0.0, 0.31], "net_spin_μB": 0, "structure": "One F lies between the sites, with 1 Ge at 1.83 Å. A 4-fold site of Si is empty, 1.04 Å from the F.", "energy_eV": {"HSE06": -169.092}, "of_which_Kumagai_Oba_correction_eV": 0.044, "nearest_atoms": ["F 0.48 -0.13 0.13", "Ge 1.13 -1.35 1.35", "Ge -1.91 -1.07 -1.39", "Ge -1.91 1.39 1.07", "Ge 1.06 1.66 -1.66", "Si 2.38 0.14 2.71", "Si 2.38 -2.72 -0.14"], "next_state_found": {"method": "HSE06, with r²SCAN's change to the finer mesh in its energy", "higher_by_eV": {"HSE06": 0.03}, "net_spin_μB": 0, "structure": "One F lies 0.87 Å from a 4-fold site of Si, with 1 Ge at 1.81 Å."}}, {"method": "HSE06, with r²SCAN's change to the finer mesh in its energy", "charge": 0, "stable_for_fermi_levels_eV": [0.31, 0.62], "net_spin_μB": 1, "structure": "One F lies between the sites, with 1 Ge at 1.80 Å. A 4-fold site of Si is empty, 1.01 Å from the F. Its largest moments, in μB, are 0.50 on Ge.", "energy_eV": {"HSE06": -168.778}, "of_which_Kumagai_Oba_correction_eV": 0, "nearest_atoms": ["F 0.37 0.22 -0.26", "Ge 1.26 1.36 -1.33", "Ge -1.80 0.89 1.44", "Ge -1.80 -1.40 -0.86", "Ge 1.03 -1.67 1.71", "Si 2.51 -0.22 -2.60", "Si 2.50 2.63 0.26"], "next_state_found": {"method": "HSE06", "higher_by_eV": {"HSE06": 0.37}, "net_spin_μB": 3, "structure": "One F lies 0.86 Å from a 4-fold site of Si, with 1 Ge at 1.79 Å. Its largest moments, in μB, are 0.56 on Ge, 0.55 on Ge, 0.55 on Ge and 0.16 on F."}}, {"method": "HSE06, with r²SCAN's change to the finer mesh in its energy", "charge": -1, "stable_for_fermi_levels_eV": [0.62, 1.03], "net_spin_μB": 2, "structure": "One F lies between the sites, with 1 Ge at 1.79 Å. A 4-fold site of Si is empty, 1.08 Å from the F. Its largest moments, in μB, are 0.42 on Ge, 0.31 on Ge and 0.22 on Ge.", "energy_eV": {"HSE06": -168.161}, "of_which_Kumagai_Oba_correction_eV": 0.122, "nearest_atoms": ["F -0.42 0.28 0.19", "Ge -1.23 1.32 1.39", "Ge 1.71 -1.51 0.94", "Ge 1.78 0.91 -1.45", "Ge -0.88 -1.69 -1.57", "Si -2.46 2.60 -0.18", "Si -2.43 -0.29 2.66"], "next_state_found": {"method": "HSE06, with r²SCAN's change to the finer mesh in its energy", "higher_by_eV": {"HSE06": 0.03}, "net_spin_μB": 0, "structure": "One F lies between the sites, with 1 Ge at 1.80 Å. A 4-fold site of Si is empty, 1.11 Å from the F. Its largest moments, in μB, are 0.41 on Ge and -0.41 on Ge. With opposed moments it may be a broken-symmetry stand-in, in which case the true spin state and the gaps to other spins may differ."}}, {"method": "HSE06, with r²SCAN's change to the finer mesh in its energy", "charge": -2, "stable_for_fermi_levels_eV": [1.03, 1.1], "net_spin_μB": 1, "structure": "One F lies between the sites, with 1 Ge at 1.79 Å. A 4-fold site of Si is empty, 1.23 Å from the F. Its largest moments, in μB, are 0.41 on Ge.", "energy_eV": {"HSE06": -167.133}, "of_which_Kumagai_Oba_correction_eV": 0.411, "nearest_atoms": ["F -0.55 0.21 0.18", "Ge -1.13 1.38 1.40", "Ge 1.75 -1.41 0.95", "Ge 1.75 0.91 -1.41", "Ge -0.74 -1.60 -1.58", "Si -2.32 2.68 -0.18", "Si -2.31 -0.22 2.70"]}, {"method": "HSE06, with r²SCAN's change to the finer mesh in its energy", "charge": -3, "stable_for_fermi_levels_eV": null, "net_spin_μB": 0, "structure": "One F lies between the sites, with 1 Ge at 1.77 Å. A 4-fold site of Si is empty, 1.20 Å from the F.", "energy_eV": {"HSE06": -165.812}, "of_which_Kumagai_Oba_correction_eV": 0.869}], "search": {"charges_tried": [-5, -4, -3, -2, -1, 0, 1, 2, 3], "r2SCAN_relaxations_in_the_small_cell": 574, "r2SCAN_relaxations_in_the_main_cell": 94, "HSE06_relaxations": 23}, "host_crystal": {"lattice": "relaxed in r²SCAN", "primitive_cell_Å": ["2.7725 -2.7725 0.0000", "-2.7725 0.0000 -2.7724", "2.7725 2.7725 0.0000"], "atoms_Å": ["Ge 2.7725 2.7725 0.0000", "Si 1.3863 -1.3863 -1.3862"], "static_permittivity_in_r2SCAN_xx_yy_zz": [13.0, 13.0, 13.0], "supercells": {"small": {"atoms": 64, "nearest_image_Å": 11.1}, "main": {"atoms": 216, "nearest_image_Å": 16.6, "matrix": [[3, 6, 3], [3, 0, 3], [3, 0, -3]], "k_point": [0.23, -0.23, -0.25]}, "large": {"atoms": 512, "nearest_image_Å": 22.2}}}, "notes_on_the_results": {"notes_with_values_in_HSE06_unless_they_name_another_method": ["v_Si–F_i(+1) is metastable: in r²SCAN the same atoms are 0.27 eV lower as another defect, which isn't counted and wasn't itself searched. There: One Ge lies on a 4-fold site of Si, with 3 Ge at 2.43 to 2.49 Å and 1 F at 2.90 Å. One F lies between the sites, with 1 Si at 1.63 Å. A 4-fold site of Ge is empty, 2.23 Å from the Ge and 1.06 Å from the F. Those two atoms are 2.90 Å apart.", "v_Si–F_i(0) is metastable: in r²SCAN the same atoms are 0.38 eV lower as another defect, which isn't counted and wasn't itself searched. There: One Ge lies 0.46 Å from a 4-fold site of Si, with 3 Ge at 2.45 to 2.59 Å, 1 F at 2.85 Å and 1 Si at 3.10 Å. One F lies between the sites, with 1 Si at 1.62 Å. A 4-fold site of Ge is empty, 2.06 Å from the Ge and 1.13 Å from the F. Those two atoms are 2.85 Å apart. Its largest moments, in μB, are 0.56 on Si.", "v_Si–F_i(-1) is metastable: in r²SCAN the same atoms are 0.46 eV lower as another defect, which isn't counted and wasn't itself searched. There: One Ge lies 0.41 Å from a 4-fold site of Si, with 3 Ge at 2.45 to 2.55 Å, 1 F at 2.82 Å and 1 Si at 2.99 Å. One F lies between the sites, with 1 Si at 1.62 Å. A 4-fold site of Ge is empty, 2.08 Å from the Ge and 1.21 Å from the F. Those two atoms are 2.82 Å apart.", "v_Si–F_i(-1) has another spin within 0.1 eV, so its spin is undecided.", "v_Si–F_i(-2) is metastable: in r²SCAN the same atoms are 0.32 eV lower as another defect, which isn't counted and wasn't itself searched. There: One Ge lies 0.41 Å from a 4-fold site of Si, with 3 Ge at 2.46 to 2.53 Å and 1 F at 2.76 Å. One F lies between the sites, with 1 Si at 1.61 Å. A 4-fold site of Ge is empty, 2.03 Å from the Ge and 1.20 Å from the F. Those two atoms are 2.76 Å apart. Its largest moments, in μB, are 0.24 on Si and 0.15 on Si.", "v_Si(0) has another spin within 0.1 eV, so its spin is undecided.", "v_Si(-2) has another spin within 0.1 eV, so its spin is undecided.", "F_i(+1) is metastable: in r²SCAN the same atoms are 0.20 eV lower as another defect, which isn't counted and wasn't itself searched. There: One Si lies 0.56 Å from a 4-fold site of Ge, with 1 F at 1.76 Å, 2 Si at 2.33 Å and 1 Ge at 2.37 Å. One F lies between the sites, with 2 Si at 1.75 to 1.76 Å. One Ge lies on a 4-fold site of Si, with 1 Si at 2.37 Å and 3 Ge at 2.43 to 2.45 Å.", "In r²SCAN, at some Fermi levels, the atoms of F_i are lower as another defect of charge +1, which isn't counted. There: One Si lies 0.56 Å from a 4-fold site of Ge, with 1 F at 1.76 Å, 2 Si at 2.33 Å and 1 Ge at 2.37 Å. One F lies between the sites, with 2 Si at 1.75 to 1.76 Å. One Ge lies on a 4-fold site of Si, with 1 Si at 2.37 Å and 3 Ge at 2.43 to 2.45 Å."]}, "run_times": ["search of many r²SCAN relaxations, four at a time, in the small cell, 14 runs (63 to 65 atoms): 829 to 2,182 s each on 16 vCPUs (AMD EPYC).", "r²SCAN relaxation, in the main cell, 95 runs: 5 to 19 s each on one H100.", "HSE06 band edges, in the primitive cell (2 atoms): 12 s on 32 vCPUs (AMD EPYC).", "r²SCAN band edges, in the primitive cell, 2 runs (2 atoms): 7 to 19 s each on 32 vCPUs (AMD EPYC).", "HSE06 relaxation, in the main cell, 24 runs: 10 to 72 s each on one H100.", "r²SCAN single point, in the main cell on 2×2×2 k-points, 26 runs: 7 to 19 s each on one H100.", "r²SCAN single point, in the main cell, 10 runs: 4 to 6 s each on one H100.", "r²SCAN relaxation, in the large cell, 5 runs: 13 to 37 s each on one H100."]}